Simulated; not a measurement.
{"formula": "Cu2PdGeS4", "space_group": "I-42m", "property": "band gap", "method": {"name": "HSE06, without phonons or spin–orbit coupling", "program": "dft", "known_error": "In our tests HSE06 closed several narrow gaps, of up to 0.3 eV, and an optical one of 0.75 eV. A zero can also be false where the real crystal has a lower symmetry."}, "notes": ["The calculation keeps the crystal's symmetry, so it could miss a gap that needs orbitals or charges to order, or atoms to pair."], "values": {"band_gap_eV": 0.0}, "structure": {"cell": {"a": 5.467, "c": 9.937}, "sites": [["Cu", "4d", 0, 0.5, 0.25], ["Pd", "2a", 0, 0, 0], ["Ge", "2b", 0, 0, 0.5], ["S", "8i", 0.2388, 0.2388, 0.3725]], "relaxed_in": "r²SCAN", "starting_structure": "a calculated one from the Alexandria database"}, "ground_state": {"method": "r²SCAN", "program": "dft", "energy_above_hull_meV_per_atom": 102, "band_gap_eV": 0.0, "magnetic_order": "none"}, "run_times": {"this_property": ["HSE06 single point with band energies (8 atoms, 5×5×5 k-mesh, bands at 10 k-points): 30 s on 16 vCPUs (AMD EPYC).", "HSE06 single point (8 atoms, 5×5×5 k-mesh): 22 s on 16 vCPUs (AMD EPYC).", "Together these used 14 vCPU-minutes."]}}